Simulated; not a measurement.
{"title": "Infrared bands before and after a step. SiH₂(g) → SiH₂*, at the two atoms of one dimer (bare Ge and bare Ge) on Si(001)-2×1", "sort": "addition to dangling bonds", "process": "epitaxy on Si from the vapour, or its doping, pretreatment or contamination", "equation": "SiH₂(g) → SiH₂*", "surface": "Si(001)-2×1: rows of dimers, eight to a cell. It is clean. The site is the two atoms of one dimer (Ge and Ge), which are bare. In the equation, * marks a group on the surface.", "molecules": ["silylene"], "series": [{"series": "addition to dangling bonds, as the site's atoms change (reaction: SiH₂(g) → SiH₂*; crystal: Si; face: (001)-2×1; cover of the other sites: none; site: the two atoms of one dimer)", "what_changes": "the site's atoms", "here": "at the two atoms of one dimer (bare Ge and bare Ge)"}, {"series": "addition to dangling bonds, as the reaction changes (crystal: Si; face: (001)-2×1; cover of the other sites: none; at the two atoms of one dimer (bare Ge and bare Ge))", "what_changes": "the reaction", "here": "SiH₂(g) → SiH₂*"}, {"series": "addition to dangling bonds, as the cover of the other sites changes (reaction: SiH₂(g) → SiH₂*; crystal: Si; face: (001)-2×1; at the two atoms of one dimer (bare Ge and bare Ge))", "what_changes": "the cover of the other sites", "here": "none"}, {"series": "addition to dangling bonds, as the site changes (reaction: SiH₂(g) → SiH₂*; crystal: Si; face: (001)-2×1; cover of the other sites: none; site's atoms: Ge and Ge)", "what_changes": "the site", "here": "at the two atoms of one dimer (bare Ge and bare Ge)"}], "method": {"structures": "The slab has 7 atomic layers, and was built at the bulk's r²SCAN+rVV10 lattice constants. Its lowest two layers are held, as is the underside's ending of H. The top's reconstruction and cover were chosen, and weren't tested against others. A learned potential (or in a few steps a rule) proposed the step's product, and r²SCAN+rVV10 in our DFT code relaxed it and the surface before the step. Lower forms may exist. The periodic cell is 15.37 by 15.37 Å at 90°, with about 10 Å of vacuum along z. For this record each method relaxed all but the 64 held atoms again, in that same cell, by our quasi-Newton optimiser on VASP's forces, to 0.015 eV/Å unless a doubt says otherwise.", "dft": "Plane-wave PAW DFT in VASP 6.6.1, with a cutoff of 520 eV, the single k-point (0.25, 0.25), Gaussian smearing of 0.02 eV, a dipole correction, and no spin unless a note says so. A value is r²SCAN+rVV10's unless it names another method.", "vibrations": "Each method's force constants are from central differences of its forces, at ±0.03 Å, or ±0.015 Å for an H on C, N, O, F or another H. Only the atoms whose positions are listed move: the added and the reacting groups, some other groups whose bond to H the step stretches, shortens or turns, and some of the atoms that hold them. The others are held in place, and atoms that a translation of the slab relates share their constants.", "bands": "A band gathers nearby modes with one assignment, and gives their summed intensity and their mean wavenumber, weighted by the intensities of r²SCAN+rVV10's modes. Another method's modes, and those with every moving H replaced by D, are matched by overlap, and left out where that is poor. Modes under 300 cm⁻¹ aren't given, nor the slab's own, nor most that are dark because like groups move out of phase. A band's coupling is the kinetic energy that the held neighbours would have as free masses, as a share of its own. It's stated from 4%, where the band is less sure, and the band is left out from 8%, or from 30% for a ligand's own motion. Some that are given still lie among the slab's own phonons, and would mix with them.", "assignments": "Our code makes the assignments, by each bond's share of the potential energy and the bends' kinetic energies. Shares are rough for bends, and for bonds in a ring or a bridge, so a name with a share under half is unsure too. “On” lists a group's bonded neighbours, and a dash says nothing of a bond's order. Symmetric and antisymmetric compare a bridge's bonds to like atoms, and otherwise the like bonds of the atom that is named first. A force constant is the Cartesian one between the bond's two atoms, along the bond, and not a valence one.", "intensities": "An intensity is the usual double-harmonic one, per mole of cells, for only the named directions of the field. The normal one is from the slope of the whole cell's dipole, so it includes the slab's screening, and is that for a field in the vacuum. That slope is found from the forces in fields of ±0.1 V/Å. The in-plane one sums both directions, from PBEsol's Born charges by perturbation theory, with no dipole correction. These are rough on so few k-points, and what their sum misses zero by is taken off the slab's own heavy atoms. ", "anharmonicity": "“With anharmonicity” is an estimate for stretches of H, which takes each bond as a Morse oscillator whose exponent is from DFT's forces at ±0.06 Å, with one exponent for all of a carbon's H. It's rough for hydrogen-bonded groups."}, "known_errors": ["Against 31 measured bands of groups on semiconductors, r²SCAN+rVV10's wavenumbers (with anharmonicity for stretches of H, and otherwise harmonic) are a median 0.6% off, or 12 cm⁻¹, with 12 too high. 30 are within 6%, and the worst is 7% off. Of 23 differences of 20 cm⁻¹ or more between like bands, 23 have the right sign, and their median error is 30%. That passed our marks, which were a median of 2.5%, nine in ten within 6%, four signs in five, and differences to 50%.", "Intensities weren't checked on surfaces. In 21 measured bands of 8 small gases, r²SCAN+rVV10's are a median 18% off, and lie between 0.7 and 1.6 times the measured ones, which are themselves unsure by 10 to 20%.", "On 10 structures, letting one more shell of atoms move moved the bands above 1200 cm⁻¹ by a median of under 0.1% (at most 0.9%), and moved or split the lower ones by a median 0.7% (at most 7.4%). The former's intensities of over 10 km/mol changed by a median of under 1% (at most 87%).", "On 10 structures, a cutoff of 800 eV with finer grids (or on a metal a finer k-mesh and semicore shells) moved the bands above 1200 cm⁻¹ by a median 0.4% (at most 0.9%), and moved or split the lower ones by a median 0.2% (at most 2.1%). The former's intensities of over 10 km/mol changed by a median 3% (at most 25%).", "Wavenumbers are unscaled, and are for this one structure at rest, with its periodic images moving in phase. Overtones, Fermi resonances, line widths, temperature, other conformers and sites, and coupling to groups that are held are all left out."], "after_the_step": {"moving_atoms": "Ge₂SiH₂", "modes_given": "8 of 15", "bands": [{"assignment": "antisymmetric Si–H stretch of SiH₂ on two Ge", "at": "Si145", "modes": 1, "harmonic_per_cm": {"r²SCAN+rVV10": 2236, "PBEsol": 2159}, "with_anharmonicity_per_cm": 2158, "harmonic_with_D_per_cm": 1619, "normal_intensity_km_per_mol": {"r²SCAN+rVV10": 0.0, "PBEsol": 0.0}, "in_plane_intensity_km_per_mol": {"PBEsol": 81}, "bond_Å": {"r²SCAN+rVV10": 1.481, "PBEsol": 1.498}, "force_constant_eV_per_Å2": 17.2}, {"assignment": "symmetric Si–H stretch of SiH₂ on two Ge", "at": "Si145", "modes": 1, "harmonic_per_cm": {"r²SCAN+rVV10": 2206, "PBEsol": 2125}, "with_anharmonicity_per_cm": 2128, "harmonic_with_D_per_cm": 1577, "normal_intensity_km_per_mol": {"r²SCAN+rVV10": 34, "PBEsol": 30}, "in_plane_intensity_km_per_mol": {"PBEsol": 0.3}, "bond_Å": {"r²SCAN+rVV10": 1.481, "PBEsol": 1.498}, "force_constant_eV_per_Å2": 17.2}, {"assignment": "scissor of SiH₂ on two Ge", "at": "Si145", "modes": 1, "harmonic_per_cm": {"r²SCAN+rVV10": 882, "PBEsol": 830}, "harmonic_with_D_per_cm": 643, "normal_intensity_km_per_mol": {"r²SCAN+rVV10": 65, "PBEsol": 56}, "in_plane_intensity_km_per_mol": {"PBEsol": 8.8}}, {"assignment": "wag of SiH₂ on two Ge", "at": "Si145", "modes": 1, "harmonic_per_cm": {"r²SCAN+rVV10": 583, "PBEsol": 540}, "harmonic_with_D_per_cm": 434, "normal_intensity_km_per_mol": {"r²SCAN+rVV10": 0.1, "PBEsol": 0.1}, "in_plane_intensity_km_per_mol": {"PBEsol": 31}}, {"assignment": "twist of SiH₂ on two Ge", "at": "Si145", "modes": 1, "harmonic_per_cm": {"r²SCAN+rVV10": 551, "PBEsol": 518}, "harmonic_with_D_per_cm": 394, "normal_intensity_km_per_mol": {"r²SCAN+rVV10": 0.0, "PBEsol": 0.0}, "in_plane_intensity_km_per_mol": {"PBEsol": 3.1}}, {"assignment": "rock of SiH₂ on two Ge", "at": "Si145", "modes": 1, "harmonic_per_cm": {"r²SCAN+rVV10": 404, "PBEsol": 361}, "harmonic_with_D_per_cm": 317, "normal_intensity_km_per_mol": {"r²SCAN+rVV10": 0.0, "PBEsol": 0.0}, "in_plane_intensity_km_per_mol": {"PBEsol": 46}}, {"assignment": "symmetric Ge–Si stretch of SiH₂ on two Ge", "at": "Si145", "modes": 1, "harmonic_per_cm": {"r²SCAN+rVV10": 394, "PBEsol": 382}, "harmonic_with_D_per_cm": 382, "normal_intensity_km_per_mol": {"r²SCAN+rVV10": 0.5, "PBEsol": 0.2}, "in_plane_intensity_km_per_mol": {"PBEsol": 3.0}, "bond_Å": {"r²SCAN+rVV10": 2.343, "PBEsol": 2.353}, "force_constant_eV_per_Å2": 9.1}, {"assignment": "antisymmetric Ge–Si stretch of SiH₂ on two Ge", "at": "Si145", "coupling_percent": 7, "modes": 1, "harmonic_per_cm": {"r²SCAN+rVV10": 318, "PBEsol": 305}, "harmonic_with_D_per_cm": 309, "normal_intensity_km_per_mol": {"r²SCAN+rVV10": 0.1, "PBEsol": 0.1}, "in_plane_intensity_km_per_mol": {"PBEsol": 0.1}, "bond_Å": {"r²SCAN+rVV10": 2.347, "PBEsol": 2.356}, "force_constant_eV_per_Å2": 9.0}], "agreement": "PBEsol's wavenumbers lie a mean 5.5% below r²SCAN+rVV10's, and it agrees on the order of 8 of 8 pairs of bands 20 to 200 cm⁻¹ apart.", "positions_Å": "Ge11 8.21 7.69 13.71; Ge12 10.95 7.69 13.81; Si145 9.48 7.69 15.66; H146 9.55 6.45 16.47; H147 9.54 8.92 16.47"}, "difference_spectrum": {"about": "r²SCAN+rVV10's harmonic spectrum of the moving groups alone, after the step less before, for a field along the normal, with Gaussian lines 20 cm⁻¹ wide at half height. These are its largest peaks above 950 cm⁻¹ that come from the bands given, each as the km/mol of one line of the same height. A band that only shifts makes a loss beside a gain, though one of the two can be too low or too weak to be listed. Gases aren't included. Nor are any groups that were held, whose intensities can change by as much or more, as an adsorbate screens or turns them.", "peaks": [{"per_cm": 2206, "gain": 34, "mostly": "symmetric Si–H stretch of SiH₂ on two Ge"}]}, "notes": ["rev-vdW-DF2 gives no values after the step. It relaxed to another structure than r²SCAN+rVV10's, in which Ge11–Ge12 parted.", "No bands were calculated before the step, where the reacting site has only bare atoms."], "run_times": ["r²SCAN+rVV10 relaxation in VASP, after a rough warm-up in PBEsol (147 atoms): 2,250 s on 32 vCPUs (Intel Xeon).", "r²SCAN+rVV10 force constants and dipole derivatives by finite differences in VASP, after a rough warm-up in PBEsol, 2 runs (147 atoms): 3,334 to 15,727 s each on 32 vCPUs (AMD EPYC).", "r²SCAN+rVV10 forces in two fields along the normal in VASP, after a rough warm-up in PBEsol (147 atoms): 1,160 s on 32 vCPUs (AMD EPYC).", "rev-vdW-DF2 relaxation in VASP, after a rough warm-up in PBEsol (147 atoms): 3,994 s on 16 vCPUs (Intel Xeon).", "rev-vdW-DF2 force constants and dipole derivatives by finite differences in VASP, after a rough warm-up in PBEsol (147 atoms): 15,459 s on 16 vCPUs (AMD EPYC).", "rev-vdW-DF2 forces in two fields along the normal in VASP, after a rough warm-up in PBEsol (147 atoms): 1,376 s on 16 vCPUs (AMD EPYC).", "PBEsol relaxation in VASP, after a rough warm-up in PBEsol (147 atoms): 676 s on 16 vCPUs (AMD EPYC).", "PBEsol force constants and dipole derivatives by finite differences in VASP, after a rough warm-up in PBEsol (147 atoms): 6,689 s on 16 vCPUs (AMD EPYC).", "PBEsol Born charges by perturbation theory in VASP, after a rough warm-up in PBEsol (147 atoms): 3,106 s on 16 vCPUs (AMD EPYC).", "PBEsol forces in two fields along the normal in VASP, after a rough warm-up in PBEsol (147 atoms): 989 s on 16 vCPUs (AMD EPYC)."]}